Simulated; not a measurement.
{"formula": "InAlSb2", "space_group": "R3m", "property": "point defect", "of": {"defect": "Mg on In's site"}, "method": {"name": "HSE06 supercell at one k-point, with the atoms held where r²SCAN+rVV10 left them after a search in PBEsol, and corrected for its size", "program": "VASP 6.6.1, with our DFT code for the band gap and the permittivities, and pydefect 0.10.1 for the correction", "known_error": "Only two deep acceptors' levels were checked, which were 0.06 and 0.13 eV deeper than measured."}, "notes": ["Charges from +1 to −1 were calculated, in a supercell of 48 atoms whose images lie 11.9 Å apart. There, at one mean-value k-point, away from Γ, VASP relaxed eight defect structures with PBEsol, and then, with r²SCAN+rVV10, the best at each charge that the defect held. A relaxation stops, often at its first step in the second functional, once it is predicted to gain under 4 meV more in the first or 8 meV in the second, and that gain is counted. One that runs out of steps may have up to 50 meV left. The size correction (after Kumagai and Oba) uses a static permittivity of 13.6 to 13.7 by axis.", "Only the nearest neighbours are listed, so longer bonds may be left out.", "A shallow level's depth isn't the hybrid's own, since the model takes its mass and permittivity from the study in r²SCAN.", "The remaining notes are on the crystal's structure and ground state.", "Without spin–orbit coupling, a narrow gap in r²SCAN+rVV10 of a compound of Sb, Te, Hg or Tl can be too wide as well as too narrow.", "With spin–orbit coupling a gap in r²SCAN+rVV10 is usually too narrow, so it needn't be nearer the real one than the gap without."], "caution": "Some of these results are doubtful; see the notes after them.", "values": {"host_band_gap_eV": 1.16, "stable_charges": [0, -1], "transition_levels": [{"charges": "0/-1", "above_valence_band_eV": 0.03, "below_conduction_band_eV": 1.13, "kind": "shallow acceptor"}]}, "structure": {"cell": {"a": 4.48, "c": 21.959}, "sites": [["In", "3a", 0, 0, 0], ["Al", "3a", 0, 0, 0.4989], ["Sb", "3a", 0, 0, 0.1285], ["Sb", "3a", 0, 0, 0.6199]], "relaxed_in": "r²SCAN+rVV10", "starting_structure": "a calculated one from the Alexandria database"}, "ground_state": {"method": "r²SCAN+rVV10", "program": "our DFT code", "energy_above_hull_meV_per_atom": 15, "magnetic_order": "none"}, "notes_on_the_results": {"notes": ["VASP then ran HSE06 on two of the defect's structures and on the perfect cell, with the atoms held. Those are the states that were stable in r²SCAN or might become so, and the hybrid hasn't tested any other charge. The valence-band top is the perfect cell's highest level, moved by r²SCAN's step from its k-point to the true top, and the gap of 1.2 eV is HSE06's by our DFT code. These values leave out spin–orbit coupling, which narrows the ground state's gap by 0.22 eV.", "As the Fermi level rises through the gap, the defect's charge goes from 0 to −1. (0/−1) is shallow: no deeper state of its hole was found, and a hydrogen-like model with a calculated band mass of 0.38 free-electron masses binds it by roughly 0.027 eV. No positive state was found to be stable in the gap.", "Counting from the valence-band top, the study from r²SCAN+rVV10's energies, in the same gap, has (0/−1) shallow, about 0.027 eV from the valence-band top by a hydrogen-like model.", "At a charge of −1, it has 4 Sb at 2.73 to 2.76 Å, where In had 4 Sb at 2.78 to 2.82 Å.", "In HSE06 some of the charge is in a band at a charge of 0, so that state is left out.", "These further numbers aren't settled. A state at a charge of 0 isn't counted, since some of the charge is in a band. If it is counted, then by HSE06's own states, at 0 and −1, (0/−1) lies 0.07 eV above the valence-band top. The energy of so spread a hole depends on the cell. At its one k-point, the perfect crystal's highest filled level lies 0.19 eV below the valence-band top, and the hole gains up to 0.09 eV by exchange with itself.", "The remaining notes are on the crystal's structure and ground state.", "The crystal lies 15 meV per atom above another structure of this formula, one from Alexandria in space group I-42d."]}, "run_times": {"this_property": ["Our DFT code, r²SCAN single point, 2 runs (4 atoms): 4 s (108 k-points) and 7 s (338 k-points) on 4 vCPUs (AMD EPYC).", "Our DFT code, r²SCAN single point with band energies, 3 runs (4 atoms, 196 k-points): from 6 s (bands at 3 k-points) to 10 s (bands at 98 k-points) on 4 vCPUs (AMD EPYC), summing to 25 s.", "Our DFT code, HSE06 single point (4 atoms, 108 k-points): 15 s on 16 vCPUs (AMD EPYC).", "Our DFT code, r²SCAN DFPT Γ-point phonons, permittivity and Born charges with their ground state (4 atoms, 196 k-points, 9×9×9 k-mesh for the density and further k-points of its own for the field's response): 57 s on 16 vCPUs (AMD EPYC).", "pydefect, finite-size charge corrections, 8 runs: 2 s each on 4 vCPUs (Intel Xeon), summing to 16 s.", "Its runs, timed or not, include those on the perfect crystal, and the semilocal search for the defect's structures."]}}